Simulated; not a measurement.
{"formula": "Ca2MnPtO6", "space_group": "C2/m", "property": "orbital make-up of the electronic states", "method": {"name": "r²SCAN+U (U = 1.7 eV on Mn), with Löwdin's projections of the states", "program": "our DFT code", "known_error": "In our tests on eleven compounds of Cr to Ni, VASP's U, which acts on other orbitals than our DFT code's, gave the d states 1 to 9 points more of the valence edge, in one made the lowest empty state another band's, and moved the d states' centre up by up to 0.4 eV and the anion's p down by up to 0.6 in the five where those were compared, while another choice of orbitals often changes a share by 10 to 60% of itself."}, "notes": ["Our DFT code projects the states on free atoms' orbitals, made orthogonal by Löwdin's method, and our own script averages over energy, so counts and shares are approximate.", "A shell's centre is the mean energy of the middle 80% of its filled states, over all its element's atoms, and its marks are the means around their 10% and 90% points. Its count includes its share of the bonds, so a formally empty shell has one too.", "What a shell has below the lowest energy that is counted, as in the 2s bands of N, O and F, is left out, so its count can be short.", "Energies are from the valence-band top, and states are counted down to −12 eV. A shell may have gaps between its marks, so its centre is a mean and needn't be a level. Weight in a distant band can pull a mark far out, and the centre too.", "The U lowers the filled states of the shell that it acts on and raises the empty ones, so these figures depend on its size.", "The shares of the highest filled and the lowest empty state are means over any states that are degenerate with them. Those within 0.3 eV can differ, since a flatter band nearby can outweigh that state.", "The rest of the states lies in shells that aren't named, such as most elements' outer s, or in no orbital, as between the atoms. Most metals' empty p shells aren't projected on, so their neighbours' counts and shares take in part of that weight.", "The empty d shell of Ca is projected on for the shares, and not for the counts.", "The d shell of Ca is wide enough to take in part of the neighbours' states, so its weight in the filled states can be too high.", "These states are calculated without spin–orbit coupling, which would split Pt 5d.", "The remaining notes are on the crystal's structure and ground state.", "In our tests on oxides, the gap in r²SCAN with a U missed measured ones by 0.5 eV on average, and was about as often too wide as too narrow.", "r²SCAN+U can choose the wrong magnetic order, or give one to a crystal that really has none."], "caution": "The crystal's structure or ground state is in some doubt; see the notes after the results.", "structure": {"cell": {"a": 9.286, "b": 5.345, "c": 5.46, "beta": 125.33}, "sites": [["Ca", "4i", 0.2506, 0, 0.7642], ["Mn", "2a", 0, 0, 0], ["Pt", "2d", 0, 0.5, 0.5], ["O", "4i", 0.2419, 0, 0.3399], ["O", "8j", 0.0576, 0.2462, 0.8159]], "relaxed_in": "r²SCAN+U (U = 1.7 eV on Mn)", "starting_structure": "a calculated one from the Alexandria database"}, "values": {"filled_shells": {"Mn 3d": {"electrons_per_atom": 4.8, "centre_eV": -4.49, "lower_mark_eV": -6.5, "upper_mark_eV": -1.6}, "Pt 5d": {"electrons_per_atom": 7.6, "centre_eV": -4.07, "lower_mark_eV": -6.7, "upper_mark_eV": -0.4}, "O 2p": {"electrons_per_atom": 5.1, "centre_eV": -3.2, "lower_mark_eV": -6.3, "upper_mark_eV": -0.9}}, "shares_within_0.3_eV_of_the_valence_band_top_percent": {"O 2p": 59, "Pt 5d": 34, "Ca 3d": 2, "Mn 3d": 2, "the rest": 2}, "shares_within_0.3_eV_of_the_conduction_band_bottom_percent": {"O 2p": 33, "Mn 3d": 32, "Pt 5d": 24, "Ca 3d": 2, "the rest": 9}, "shares_of_the_highest_filled_state_percent": {"O 2p": 59, "Pt 5d": 35, "Ca 3d": 3, "Mn 3d": 1, "the rest": 2}, "shares_of_the_lowest_empty_state_percent": {"O 2p": 31, "Mn 3d": 29, "Pt 5d": 28, "Ca 3d": 2, "the rest": 9}}, "ground_state": {"method": "r²SCAN+U", "program": "our DFT code", "energy_above_hull_meV_per_atom": 69, "magnetic_order": "antiferromagnetic", "kind_of_order_is_decided_in_this_method": false}, "notes_on_the_results": {"notes": ["The remaining notes are on the crystal's structure and ground state.", "The magnetic order is undecided, since the lowest states are too close to rank with confidence.", "The gap depends on the order: in r²SCAN+U and on the same k-points, another state, with a net moment of 3.0 μB per formula unit, has a gap that is 0.17 eV narrower."]}, "run_times": {"this_property": ["Our DFT code, r²SCAN+U single point with density of states, 2 runs (20 atoms, 144 k-points, 880-point k-mesh for the density of states, spin-polarised): 90 to 96 s each on 16 vCPUs (AMD EPYC).", "Of these, the runs added for the analysis of the shells (methods run: r²SCAN+U) used 26 vCPU-minutes.", "Of these, the runs added for the analysis of the band edges (methods run: r²SCAN+U) used 24 vCPU-minutes.", "A calculation may also rest on runs that weren't added for it."]}}